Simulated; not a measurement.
{"formula": "NbAsTe", "space_group": "Immm", "property": "band gap", "method": {"name": "HSE06, without phonons or spin–orbit coupling, but for the values that name the coupling", "program": "dft", "known_error": "In our tests HSE06 closed several narrow gaps, of up to 0.3 eV, and an optical one of 0.75 eV. A zero can also be false where the real crystal has a lower symmetry."}, "notes": ["The calculation keeps the crystal's symmetry, so it could miss a gap that needs orbitals or charges to order, or atoms to pair."], "structure": {"cell": {"a": 3.677, "b": 5.361, "c": 13.018}, "sites": [["Nb", "4i", 0, 0, 0.3868], ["As", "4g", 0, 0.2533, 0], ["Te", "4j", 0.5, 0, 0.2106]], "relaxed_in": "r²SCAN", "starting_structure": "a calculated one, made by putting other elements into a structure from the Materials Project or the Crystallography Open Database and relaxing it with the learned potential PET-OMat"}, "values": {"band_gap_eV": 0.0, "band_gap_with_spin_orbit_eV": 0.0}, "ground_state": {"method": "r²SCAN", "program": "dft", "energy_above_hull_meV_per_atom": 82, "band_gap_eV": 0.0, "band_gap_with_spin_orbit_eV": 0.0, "magnetic_order": "none"}, "notes_on_the_results": {"notes": ["When HSE06 is made self-consistent with spin–orbit coupling, there is still no gap."]}, "run_times": {"this_property": ["HSE06 single point with band energies (6 atoms, 135 k-points, bands at 10 k-points): 15 s on 16 vCPUs (AMD EPYC).", "HSE06 single point (6 atoms, 135 k-points): 18 s on 16 vCPUs (AMD EPYC).", "r²SCAN+SOC single point with band energies (6 atoms, 240 k-points, with a search for the band edges over many further k-points): 14 s on 16 vCPUs (AMD EPYC).", "HSE06+SOC single point with band energies (6 atoms, 135 k-points, bands at 3 k-points): 2.6 min on 16 vCPUs (AMD EPYC).", "Together these used 55 vCPU-minutes."]}}